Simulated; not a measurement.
{"formula": "ZnSiP2", "space_group": "I-42d", "property": "core-level binding energy in X-ray photoemission", "of": {"line": "Si 2p3/2"}, "method": {"name": "HSE06 without the valence electrons' spin–orbit coupling, with a core electron taken out of one atom in a supercell of 64 atoms, and the valence electrons relaxed (ΔSCF)", "program": "dft", "known_error": "In our tests without moments, this calculation in HSE06 missed 25 measured lines of B to Ti by 0.45 eV on average, mostly on the low side."}, "notes": ["The hole leaves the supercell charged. The DFT code adds 0.20 eV for its periodic images, with the electrons' permittivity of 9.5 to 9.6 that it gives in r²SCAN.", "Counted from the valence band's top, an energy tells as much of that top as of the atom's charge, and a spectrum that is counted from the Fermi level would lie higher.", "The energies are the calculation's own, with no measured line to set their scale. In the supercell, the DFT code's search for a lower state of the electrons was off. Satellites, vibrations and surfaces are left out.", "The remaining notes are on the crystal's structure and ground state.", "The gap in r²SCAN is typically 20 to 30% too narrow, by our tests."], "values": {"binding_energy_from_the_valence_band_top_eV": 99.7, "counted_from": "the valence band's top"}, "structure": {"cell": {"a": 5.378, "c": 10.466}, "sites": [["Zn", "4a", 0, 0, 0], ["Si", "4b", 0, 0, 0.5], ["P", "8d", 0.2668, 0.25, 0.125]], "relaxed_in": "r²SCAN", "starting_structure": "a calculated one from the Open Quantum Materials Database"}, "ground_state": {"method": "r²SCAN", "program": "dft", "energy_above_hull_meV_per_atom": 0, "magnetic_order": "none"}, "notes_on_the_results": {"notes": ["The same calculation in plain r²SCAN gives 101.63 eV. Part of that difference is the core's own, and alike in all of the element's crystals."]}, "run_times": {"this_property": ["HSE06 single point (8 atoms, 72 k-points): 10 s on 16 vCPUs (AMD EPYC).", "r²SCAN DFPT permittivity and Born charges with their ground state (8 atoms, 147 k-points, 147-point k-mesh for the density and further k-points of its own for the field's response): 14 s on 16 vCPUs (AMD EPYC).", "pydefect, image-charge correction: 1 s on 4 vCPUs (AMD EPYC).", "HSE06 ΔSCF core-level binding energy from a ground state and a spin-polarised core-hole run (64 atoms, 9 k-points): 14 min on 32 vCPUs (AMD EPYC).", "r²SCAN single point (8 atoms, 72 k-points): 4 s on 4 vCPUs (AMD EPYC).", "r²SCAN ΔSCF core-level binding energy from a ground state and a spin-polarised core-hole run (64 atoms, 9 k-points): 55 s on 16 vCPUs (AMD EPYC).", "Together these used 7.8 vCPU-hours."]}}